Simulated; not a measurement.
{"series": "A molecule breaks one of a surface atom's bonds (the etchant: HCOOH; the proton's relay: none; the surface: β-Si₃N₄(0001) with 6.0 NH₂ and 6.0 NH per nm²; the site: 1; the atom's end groups at first: (OH); the kind of bond: one to the solid; the earlier steps' gas: H₂O)", "what_changes": "the number of earlier steps on that atom, and where an atom has unlike bonds the one that breaks", "about": "These values are gathered from the members' own records, and the series may have further members that aren't given here. A pair of members is compared in the methods that have both. The methods disagree on it if two put it in opposite orders, each by more than any stated margin, and it's otherwise too close to tell if one is within that margin. Signs are counted likewise. A percentage is null where the mean size is within the margin. Agreement between methods doesn't show that they're right.", "quantities": [{"quantity": "the barrier from the lowest earlier minimum on the surface to the saddle, in eV"}, {"quantity": "the largest rise on the whole way from the reactants to the products, any desorption included, in eV"}, {"quantity": "the saddle's energy from the gas, in eV"}, {"quantity": "the adsorption energy, in eV", "methods_and_checks": [{"for": ["0, (*N)₂(*NH)Si(OH), bond to *NH (a back bond)", "2, (*N)Si(OH)₃, bond to *N (a back bond)"], "about": "Plane-wave PAW DFT on slabs in the DFT code, with no zero-point terms. A learned potential proposed the structures, r²SCAN+rVV10 converged them, and any other method is a single point on those. Where 17 saddles from the same search were set against experiments, mostly for small molecules on silicon and metals, r²SCAN+rVV10's energy from the gas was off by 0.38 eV on average (70% of their mean size), and too low in 16. Against seven measured activation energies of eliminations from silanes, halodisilanes and germanes in the gas, r²SCAN+rVV10 with zero-point terms was off by 0.18 eV on average (8%), and missed our mark on the changes between like reactions (0.28 eV off, or about 100% of their mean size). On those molecules ωB97M-V (7%) and CCSD(T) (5%) met our marks. The highest step of one atom's removal didn't predict the measured activation energies of eight whole etches of Si and SiO₂, and missed our mark. Three of those, all by halogens or their atoms, had a stage for which no path to a stable product was found, and the other five were off by 0.8 eV on average (about 80%). RPBE has no dispersion term, so can put a state that dispersion binds, as it does a large adsorbed molecule, far too high. The methods' agreement is therefore also counted without it. A value “on a cluster” is a hybrid's on the slab, corrected to the named method on a cluster that is cut from it, and so isn't independent of that hybrid's."}, {"for": ["1, (*N)₂Si(OH)₂, bond to *N (a back bond)"], "about": "Plane-wave PAW DFT on slabs in the DFT code, with no zero-point terms. A learned potential proposed the structures, r²SCAN+rVV10 converged them, and any other method is a single point on those. Where 17 saddles from the same search were set against experiments, mostly for small molecules on silicon and metals, r²SCAN+rVV10's energy from the gas was off by 0.38 eV on average (70% of their mean size), and too low in 16. Against seven measured activation energies of eliminations from silanes, halodisilanes and germanes in the gas, r²SCAN+rVV10 with zero-point terms was off by 0.18 eV on average (8%), and missed our mark on the changes between like reactions (0.28 eV off, or about 100% of their mean size). On those molecules ωB97M-V (7%) and CCSD(T) (5%) met our marks. The highest step of one atom's removal didn't predict the measured activation energies of eight whole etches of Si and SiO₂, and missed our mark. Three of those, all by halogens or their atoms, had a stage for which no path to a stable product was found, and the other five were off by 0.8 eV on average (about 80%). RPBE has no dispersion term, so can put a state that dispersion binds, as it does a large adsorbed molecule, far too high. The methods' agreement is therefore also counted without it."}], "agreement": {"margin": 0.03, "all methods but CCSD(T) on a cluster and RPBE": {"on_each_pair's_order": {"agree": 2, "disagree": 0, "too_close_to_tell": 1}}, "all methods": {"on_each_pair's_order": {"agree": 1, "disagree": 0, "too_close_to_tell": 2}}, "HSE06-D3(BJ) against r²SCAN+rVV10": {"on_each_pair's_order": {"agree": 2, "disagree": 0, "too_close_to_tell": 1}, "mean_difference": 0.0167, "mean_absolute_difference_as_percent_of_the_mean_size": 2.8}, "rev-vdW-DF2 against r²SCAN+rVV10": {"on_each_pair's_order": {"agree": 2, "disagree": 0, "too_close_to_tell": 1}, "mean_difference": 0.0567, "mean_absolute_difference_as_percent_of_the_mean_size": 6.9}, "ωB97M-V against r²SCAN+rVV10": {"on_each_pair's_order": {"agree": 2, "disagree": 0, "too_close_to_tell": 1}, "mean_difference": 0.08, "mean_absolute_difference_as_percent_of_the_mean_size": 9.8}, "RPBE against r²SCAN+rVV10": {"on_each_pair's_order": {"agree": 1, "disagree": 0, "too_close_to_tell": 2}, "mean_difference": 0.47, "mean_absolute_difference_as_percent_of_the_mean_size": 57.3}, "CCSD(T) on a cluster against r²SCAN+rVV10": {"on_each_pair's_order": {"agree": 1, "disagree": 0}, "mean_difference": 0.095, "mean_absolute_difference_as_percent_of_the_mean_size": 11.1}}}, {"quantity": "the reaction energy, in eV", "methods_and_checks": [{"for": ["1, (*N)₂Si(OH)₂, bond to *N (a back bond)"], "about": "Plane-wave PAW DFT on slabs in the DFT code, with no zero-point terms. A learned potential proposed the structures, r²SCAN+rVV10 converged them, and any other method is a single point on those. Where 17 saddles from the same search were set against experiments, mostly for small molecules on silicon and metals, r²SCAN+rVV10's energy from the gas was off by 0.38 eV on average (70% of their mean size), and too low in 16. Against seven measured activation energies of eliminations from silanes, halodisilanes and germanes in the gas, r²SCAN+rVV10 with zero-point terms was off by 0.18 eV on average (8%), and missed our mark on the changes between like reactions (0.28 eV off, or about 100% of their mean size). On those molecules ωB97M-V (7%) and CCSD(T) (5%) met our marks. The highest step of one atom's removal didn't predict the measured activation energies of eight whole etches of Si and SiO₂, and missed our mark. Three of those, all by halogens or their atoms, had a stage for which no path to a stable product was found, and the other five were off by 0.8 eV on average (about 80%). RPBE has no dispersion term, so can put a state that dispersion binds, as it does a large adsorbed molecule, far too high. The methods' agreement is therefore also counted without it."}, {"for": ["2, (*N)Si(OH)₃, bond to *N (a back bond)"], "about": "Plane-wave PAW DFT on slabs in the DFT code, with no zero-point terms. A learned potential proposed the structures, r²SCAN+rVV10 converged them, and any other method is a single point on those. Where 17 saddles from the same search were set against experiments, mostly for small molecules on silicon and metals, r²SCAN+rVV10's energy from the gas was off by 0.38 eV on average (70% of their mean size), and too low in 16. Against seven measured activation energies of eliminations from silanes, halodisilanes and germanes in the gas, r²SCAN+rVV10 with zero-point terms was off by 0.18 eV on average (8%), and missed our mark on the changes between like reactions (0.28 eV off, or about 100% of their mean size). On those molecules ωB97M-V (7%) and CCSD(T) (5%) met our marks. The highest step of one atom's removal didn't predict the measured activation energies of eight whole etches of Si and SiO₂, and missed our mark. Three of those, all by halogens or their atoms, had a stage for which no path to a stable product was found, and the other five were off by 0.8 eV on average (about 80%). RPBE has no dispersion term, so can put a state that dispersion binds, as it does a large adsorbed molecule, far too high. The methods' agreement is therefore also counted without it. A value “on a cluster” is a hybrid's on the slab, corrected to the named method on a cluster that is cut from it, and so isn't independent of that hybrid's."}], "agreement": {"margin": 0.03, "all methods but RPBE and CCSD(T) on a cluster": {"on_each_pair's_order": {"agree": 1, "disagree": 0}}, "all methods": {"on_each_pair's_order": {"agree": 1, "disagree": 0}}, "HSE06-D3(BJ) against r²SCAN+rVV10": {"on_each_pair's_order": {"agree": 1, "disagree": 0}, "mean_difference": 0.155, "mean_absolute_difference_as_percent_of_the_mean_size": 20.1}, "rev-vdW-DF2 against r²SCAN+rVV10": {"on_each_pair's_order": {"agree": 1, "disagree": 0}, "mean_difference": 0.075, "mean_absolute_difference_as_percent_of_the_mean_size": 11.0}, "ωB97M-V against r²SCAN+rVV10": {"on_each_pair's_order": {"agree": 1, "disagree": 0}, "mean_difference": 0.01, "mean_absolute_difference_as_percent_of_the_mean_size": 1.3}, "RPBE against r²SCAN+rVV10": {"on_each_pair's_order": {"agree": 1, "disagree": 0}, "mean_difference": -0.215, "mean_absolute_difference_as_percent_of_the_mean_size": 66.9}}}]}